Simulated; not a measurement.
{"material": "amorphous SiO₂/largely crystalline HfO₂ with an oxide layer of 75% Lu and 25% Ga", "family": "dipole layers between amorphous silica and largely crystalline hafnia", "design": {"dopant": "Ga", "codopant": "Lu", "share": 75}, "added_cations_1e14_per_cm2": {"Ga": 1.81, "Lu": 5.44}, "method": "Learned potentials made this structure. NEP89 quenched the two films, and PET-MAD relaxed them, and then, with every mass set to 25 u, melted the middle of the stack at 5000 K, held it at 3200 K for 4.5 ps, cooled it to 1400 K in 9 ps and then to 100 K, and relaxed it. r²SCAN at 500 eV (PAW, Γ point, dipole correction) then relaxed it for up to 12 steps, towards 0.12 eV/Å. Atoms tagged 0 stayed where the potentials put them, and those tagged 2 moved as one body. The undoped stacks' and crystalline oxides' values were calculated beforehand in the DFT code, with the same PAW files. A threshold shift is the vacuum step of a blank, which is the same stack with a layer of HfO₂, less this stack's.", "check_against_measurements": "This method missed its check: for six elements, differences between mean shifts were 0.32 V off, where 0.25 was allowed and predicting no change gives 0.44. That supports a large change's direction, and not its size. The other quantities are unchecked. No measured shift was compared for Ga. No measured shift was compared for Lu.", "limits": "There is no silicon channel, gate metal or fixed charge, and the layer was put at the interface by hand. The potentials have no explicit long-range electrostatics. PET-MAD's energies favour large dipoles more than r²SCAN's do, so it probably exaggerates differences between layers. The slab's free faces can set its gap. The melt's height is fixed by an assumed volume for each oxide, which the added thickness mostly repeats.", "note": "This is one small glass. Its step scatters from glass to glass by 0.6 to 1.2 V, depending on the layer, so only the mean of many is a prediction. A state's shares are as the DFT code divides it among the atoms, and another division would give other shares.", "zero_of_the_shifts": "The blank only adds HfO₂ to HfO₂, which should shift nothing, yet its vacuum step lies 0.26 ± 0.05 V from that of the stack with no layer, for an unknown cause. So the zero of these shifts is unsure by about that much, and those from the blank were mostly more negative than the measured ones. This layer's mean shift is negative from the blank and positive from the stack with no layer, so the calculation doesn't show which way it moves a threshold.", "threshold_shift_of_all_cells_V": {"mean": -0.138, "standard_error": 0.07, "cells": 128, "mean_from_the_stack_with_no_layer": 0.127}, "r2SCAN": {"vacuum_step_hafnia_less_silica_eV": -1.507, "slab_gap_eV": 3.691, "highest_filled_state_shares": {"Si": 0.03, "O": 0.93, "Hf": 0.01, "Lu": 0.03, "Ga": 0.0}, "lowest_empty_state_shares": {"Si": 0.0, "O": 0.39, "Hf": 0.61, "Lu": 0.0, "Ga": 0.0}, "threshold_shift_V": 0.102, "largest_force_left_eV_per_angstrom": 0.083, "dopants": {"Ga": {"effective_coordination_number": 3.9, "oxygen_bond_angstrom": 1.872, "share_of_its_oxygens_on_Si": 0.38, "share_of_its_oxygens_on_Hf": 0.5}, "Lu": {"effective_coordination_number": 5.26, "oxygen_bond_angstrom": 2.227, "share_of_its_oxygens_on_Si": 0.37, "share_of_its_oxygens_on_Hf": 0.67}}, "Si_O_Si_bridges": 42, "oxygens_on_one_Si": 12, "O_O_bonds": 0}, "structure_from_the_learned_potentials": {"cell_angstrom": [10.5, 10.5, 29.0], "elements": "Si O Si O O Si Si O Si O O O O Si O Si O O O O Si O Si O O Si Si Si O O O O Si O O Si O O O Si O O O Si O Si O O O O O O O Si Si O O O O O O O Si Si Si O Si O O Si O O O Hf O O O Hf Hf O Hf O O O O O O O O O O Hf O O O Hf O O O Hf O O O O O Hf O O O Hf O Hf O Hf Hf O Hf O O O O O Hf Hf O Hf Hf O O O Hf O Hf Hf O O Hf O O O Hf O Hf Hf Lu Ga O Lu O O O Lu Lu O Ga Lu O O O Lu O O O O", "tags": "00001100011011111111101000011110101011010100110101001100111000000000110012211121221212212221111111212211222122122122121112221111221221122122211111111111111111111111", "positions_angstrom": [[4.75, 7.036, 8.653], [2.42, 5.132, 5.907], [0.911, 1.338, 6.172], [9.968, 1.146, 5.403], [4.4, 4.036, 18.848], [7.232, 5.567, 9.285], [4.015, 5.354, 6.285], [6.361, 6.863, 8.863], [9.177, 10.267, 5.836], [10.108, 7.455, 9.619], [5.492, 0.833, 11.865], [8.077, 5.046, 8.006], [2.619, 3.471, 13.234], [4.156, 0.652, 10.951], [6.336, 4.472, 10.082], [2.924, 6.967, 15.153], [2.553, 4.302, 10.58], [10.133, 6.264, 12.096], [4.516, 0.718, 9.383], [1.938, 8.871, 9.581], [1.624, 4.816, 9.347], [4.184, 5.686, 7.894], [2.922, 8.343, 10.793], [8.884, 2.545, 8.118], [4.571, 6.675, 5.497], [6.017, 2.934, 6.26], [1.333, 4.062, 6.501], [6.968, 1.307, 11.394], [2.134, 7.708, 11.997], [6.901, 5.279, 12.686], [3.622, 9.71, 11.473], [9.097, 10.41, 7.476], [0.314, 0.668, 13.906], [2.568, 8.235, 5.516], [3.124, 1.832, 11.297], [8.727, 3.839, 7.145], [10.174, 9.241, 11.59], [7.002, 1.271, 9.774], [7.56, 3.459, 6.055], [9.847, 6.137, 10.52], [10.188, 4.301, 6.508], [7.226, 2.796, 11.969], [1.618, 2.688, 5.666], [0.97, 7.788, 8.869], [1.837, 6.376, 8.944], [9.673, 0.21, 11.414], [4.386, 8.223, 7.593], [8.081, 0.291, 11.942], [6.209, 0.022, 7.512], [9.75, 0.79, 9.908], [0.701, 8.116, 7.334], [10.209, 9.089, 5.316], [0.085, 4.818, 9.896], [3.25, 3.397, 11.719], [6.171, 10.5, 5.882], [0.667, 1.459, 7.772], [8.26, 5.984, 10.444], [4.78, 3.811, 11.977], [4.118, 7.455, 10.093], [5.818, 1.536, 5.421], [7.659, 10.104, 5.306], [1.819, 3.884, 8.022], [4.148, 8.184, 5.97], [5.887, 1.155, 8.622], [1.2, 8.951, 6.03], [4.926, 4.071, 5.868], [9.696, 1.158, 8.362], [5.078, 9.391, 5.381], [0.155, 2.038, 14.809], [6.334, 4.17, 11.7], [1.77, 10.483, 6.042], [5.759, 2.565, 7.831], [1.305, 9.587, 17.92], [4.305, 2.535, 23.27], [0.305, 9.539, 21.681], [6.673, 4.288, 20.066], [1.146, 7.793, 19.872], [0.191, 9.719, 19.521], [6.971, 7.785, 22.167], [5.631, 2.78, 14.901], [4.308, 6.034, 23.268], [3.162, 0.786, 23.691], [5.864, 9.815, 14.621], [5.604, 7.783, 23.639], [1.878, 2.671, 18.097], [0.307, 6.037, 21.681], [5.556, 9.538, 21.683], [2.671, 3.808, 15.872], [0.352, 4.285, 23.636], [8.081, 2.535, 21.878], [8.084, 6.035, 21.876], [5.64, 1.016, 15.802], [6.334, 7.767, 19.933], [8.112, 8.255, 16.292], [3.385, 6.225, 16.548], [5.335, 5.869, 19.556], [7.713, 0.878, 15.873], [1.53, 0.776, 20.078], [8.412, 4.285, 23.689], [2.752, 4.596, 17.793], [5.553, 2.536, 21.682], [3.164, 7.786, 23.69], [8.965, 6.387, 18.73], [4.85, 1.411, 17.587], [0.302, 2.534, 21.678], [9.557, 2.534, 23.266], [3.161, 4.286, 23.694], [4.018, 7.409, 14.092], [5.603, 4.284, 23.639], [9.56, 9.534, 23.269], [9.837, 1.104, 18.901], [9.556, 6.034, 23.266], [0.355, 0.786, 23.638], [8.02, 4.442, 18.266], [1.72, 4.285, 22.165], [2.834, 9.536, 21.879], [7.618, 7.816, 18.122], [5.556, 6.035, 21.682], [6.554, 5.969, 17.944], [1.191, 5.959, 17.839], [1.602, 4.391, 20.024], [8.414, 0.787, 23.694], [4.307, 9.535, 23.268], [6.97, 0.785, 22.168], [3.542, 6.448, 19.033], [0.205, 5.907, 19.57], [7.862, 9.234, 14.675], [3.693, 0.982, 15.04], [2.831, 2.536, 21.88], [2.834, 6.034, 21.879], [5.526, 2.424, 19.437], [5.604, 0.787, 23.64], [1.72, 0.784, 22.164], [2.45, 7.804, 17.867], [8.918, 3.906, 16.64], [8.082, 9.536, 21.885], [1.722, 7.785, 22.165], [7.108, 2.613, 18.161], [8.413, 7.782, 23.693], [0.354, 7.786, 23.637], [6.97, 4.285, 22.165], [9.601, 4.047, 19.476], [5.355, 9.716, 19.6], [0.516, 2.582, 19.554], [3.627, 9.499, 14.011], [8.546, 5.891, 13.158], [6.452, 9.56, 17.924], [0.991, 4.265, 14.47], [1.571, 10.149, 13.766], [10.447, 1.252, 12.402], [8.889, 9.152, 18.963], [7.981, 0.618, 18.102], [0.385, 8.132, 13.158], [1.529, 6.332, 14.543], [3.749, 2.842, 14.73], [8.57, 2.8, 14.995], [6.802, 0.74, 20.01], [3.786, 9.138, 18.528], [9.4, 4.502, 14.005], [2.865, 0.694, 18.214], [4.208, 0.899, 19.91], [2.549, 8.439, 15.866], [8.54, 7.649, 13.678], [9.654, 10.073, 14.332]]}, "structure_after_r2SCAN": {"cell_angstrom": [10.5, 10.5, 29.0], "elements": "Si O Si O O Si Si O Si O O O O Si O Si O O O O Si O Si O O Si Si Si O O O O Si O O Si O O O Si O O O Si O Si O O O O O O O Si Si O O O O O O O Si Si Si O Si O O Si O O O Hf O O O Hf Hf O Hf O O O O O O O O O O Hf O O O Hf O O O Hf O O O O O Hf O O O Hf O Hf O Hf Hf O Hf O O O O O Hf Hf O Hf Hf O O O Hf O Hf Hf O O Hf O O O Hf O Hf Hf Lu Ga O Lu O O O Lu Lu O Ga Lu O O O Lu O O O O", "tags": "00001100011011111111101000011110101011010100110101001100111000000000110012211121221212212221111111212211222122122122121112221111221221122122211111111111111111111111", "positions_angstrom": [[4.75, 7.036, 8.653], [2.42, 5.132, 5.907], [0.911, 1.338, 6.172], [9.968, 1.146, 5.403], [4.263, 4.019, 18.792], [7.234, 5.565, 9.285], [4.015, 5.354, 6.285], [6.361, 6.863, 8.863], [9.177, 10.267, 5.836], [10.092, 7.44, 9.581], [5.473, 0.876, 11.844], [8.077, 5.046, 8.006], [2.609, 3.459, 13.197], [4.148, 0.678, 10.926], [6.343, 4.462, 10.078], [2.843, 6.89, 15.101], [2.554, 4.325, 10.564], [10.148, 6.292, 12.074], [4.51, 0.716, 9.36], [1.926, 8.87, 9.592], [1.61, 4.819, 9.34], [4.184, 5.686, 7.894], [2.921, 8.36, 10.796], [8.884, 2.545, 8.118], [4.571, 6.675, 5.497], [6.017, 2.934, 6.26], [1.333, 4.062, 6.501], [6.961, 1.308, 11.382], [2.16, 7.82, 12.068], [6.861, 5.26, 12.698], [3.642, 9.727, 11.437], [9.097, 10.41, 7.476], [0.219, 0.666, 13.918], [2.568, 8.235, 5.516], [3.09, 1.839, 11.238], [8.727, 3.839, 7.145], [10.149, 9.215, 11.579], [7.004, 1.29, 9.767], [7.56, 3.459, 6.055], [9.842, 6.141, 10.508], [10.188, 4.301, 6.508], [7.233, 2.793, 11.988], [1.618, 2.688, 5.666], [0.97, 7.788, 8.869], [1.835, 6.379, 8.946], [9.644, 0.184, 11.404], [4.386, 8.223, 7.593], [8.047, 0.267, 11.927], [6.209, 0.022, 7.512], [9.74, 0.779, 9.904], [0.701, 8.116, 7.334], [10.209, 9.089, 5.316], [0.071, 4.814, 9.886], [3.233, 3.393, 11.688], [6.171, 10.5, 5.882], [0.667, 1.459, 7.772], [8.252, 5.985, 10.454], [4.774, 3.77, 11.948], [4.101, 7.448, 10.092], [5.818, 1.536, 5.421], [7.659, 10.104, 5.306], [1.819, 3.884, 8.022], [4.148, 8.184, 5.97], [5.887, 1.155, 8.622], [1.2, 8.951, 6.03], [4.926, 4.071, 5.868], [9.696, 1.158, 8.362], [5.078, 9.391, 5.381], [-0.006, 2.034, 14.793], [6.322, 4.158, 11.692], [1.77, 10.483, 6.042], [5.759, 2.565, 7.831], [1.159, 9.552, 17.84], [4.118, 2.522, 23.198], [0.118, 9.526, 21.61], [6.516, 4.281, 19.993], [0.989, 7.77, 19.805], [0.044, 9.691, 19.443], [6.784, 7.772, 22.095], [5.686, 2.726, 14.861], [4.12, 6.021, 23.197], [2.975, 0.773, 23.62], [5.781, 9.72, 14.573], [5.417, 7.771, 23.568], [1.73, 2.655, 18.028], [0.12, 6.024, 21.61], [5.368, 9.525, 21.611], [2.666, 3.742, 15.821], [0.165, 4.272, 23.564], [7.894, 2.522, 21.806], [7.896, 6.023, 21.804], [5.552, 0.909, 15.748], [6.182, 7.766, 19.869], [8.041, 8.256, 16.254], [3.292, 6.183, 16.517], [5.18, 5.858, 19.486], [7.617, 0.833, 15.781], [1.385, 0.751, 20.008], [8.224, 4.272, 23.618], [2.635, 4.57, 17.734], [5.365, 2.524, 21.611], [2.976, 7.773, 23.619], [8.798, 6.368, 18.67], [4.69, 1.396, 17.491], [0.115, 2.521, 21.607], [9.37, 2.521, 23.194], [2.974, 4.273, 23.622], [3.984, 7.333, 14.094], [5.416, 4.271, 23.567], [9.372, 9.521, 23.198], [9.721, 1.07, 18.804], [9.369, 6.021, 23.195], [0.168, 0.773, 23.567], [7.833, 4.45, 18.148], [1.533, 4.273, 22.094], [2.646, 9.523, 21.808], [7.471, 7.805, 18.053], [5.368, 6.022, 21.61], [6.378, 5.981, 17.872], [1.05, 5.927, 17.765], [1.429, 4.368, 19.972], [8.226, 0.774, 23.622], [4.12, 9.523, 23.196], [6.783, 0.772, 22.096], [3.376, 6.413, 18.984], [0.048, 5.884, 19.479], [7.787, 9.2, 14.623], [3.72, 0.981, 14.821], [2.643, 2.523, 21.809], [2.647, 6.021, 21.808], [5.385, 2.406, 19.358], [5.416, 0.774, 23.569], [1.532, 0.772, 22.092], [2.305, 7.775, 17.793], [8.538, 4.011, 16.424], [7.895, 9.523, 21.814], [1.535, 7.772, 22.093], [6.98, 2.583, 18.11], [8.226, 7.77, 23.621], [0.167, 7.774, 23.566], [6.782, 4.272, 22.093], [9.472, 4.012, 19.265], [5.21, 9.698, 19.517], [0.369, 2.562, 19.477], [3.555, 9.417, 13.9], [8.536, 5.877, 13.098], [6.3, 9.561, 17.823], [0.909, 4.146, 14.415], [1.506, 10.184, 13.792], [10.389, 1.234, 12.398], [8.732, 9.136, 18.922], [7.862, 0.605, 18.022], [0.333, 8.143, 13.205], [1.47, 6.23, 14.481], [3.785, 2.849, 14.667], [8.237, 2.85, 14.801], [6.652, 0.718, 19.938], [3.646, 9.11, 18.442], [9.355, 4.422, 13.851], [2.709, 0.669, 18.153], [4.064, 0.881, 19.831], [2.383, 8.357, 15.775], [8.512, 7.62, 13.643], [9.59, 10.025, 14.304]]}, "run_times": ["melt and quench of 2 cells with the learned potential PET-MAD, 64 runs (164 atoms): 2,304 to 6,166 s each on 4 vCPUs (AMD EPYC, Intel Xeon).", "r²SCAN relaxation, 128 runs (164 atoms): 111 to 1,505 s each on 16 vCPUs (AMD EPYC, Intel Xeon).", "HSE06 single point, 4 runs (164 atoms): 470 to 1,416 s each on 16 vCPUs (AMD EPYC, Intel Xeon)."]}